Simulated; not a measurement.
{"material": "amorphous Si₆₈Y₂₀Al₁₂ oxynitride with 60% N", "nominal_atomic_percent": {"Al": 4.97, "N": 35.16, "O": 23.44, "Si": 28.15, "Y": 8.28}, "how_its_cells_were_made": "The learned potential PET-MAD-S 1.6 cooled 6 melts of about 100 atoms (starting temperature 3800 to 4100 K) at 84 to 91 K/ps, with its pressure corrected to DFT's, to 45% of their starting temperature, and then to 300 K in a few ps. VASP, in r²SCAN+rVV10 without spin, then relaxed each glass's atoms and volume at 0 K. Springs kept the hot anions from pairing. So fast a quench leaves more disorder than a real glass has, and the composition may really crystallise or unmix.", "cell": "Number 4 of 6. One cell's values scatter about the glass's.", "atoms_in_the_cell": {"Al": 5, "N": 35, "O": 23, "Si": 28, "Y": 8}, "structure": {"method": "A learned potential's quench, last relaxed in r²SCAN+rVV10 by our DFT code.", "cubic_cell_side_angstrom": 10.649, "positions_angstrom": {"Al": [[5.08, 0.3, 10.48], [8.64, 6.46, 2.6], [7.84, 1.16, 6.33], [1.7, 1.62, 8.26], [0.25, 6.08, 5.55]], "N": [[9.45, 0.54, 0.12], [6.96, 0.84, 4.7], [4.87, 7.37, 8.95], [1.79, 6.96, 4.93], [5.87, 4.33, 4.41], [4.21, 3.7, 2.27], [7.61, 10.33, 2.17], [2.41, 8.06, 7.63], [2.51, 0.16, 7.54], [8.77, 4.44, 7.38], [4.4, 1.16, 3.45], [1.87, 2.06, 4.67], [7.86, 3.85, 10.11], [4.43, 6.91, 6.16], [4.64, 1.89, 0.63], [2.32, 10.09, 3.42], [5.33, 4.79, 0.08], [2.68, 3.78, 10.37], [1.92, 3.23, 7.51], [4.61, 10.19, 5.89], [7.04, 6.47, 10.54], [0.33, 4.23, 5.5], [9.99, 6.9, 3.98], [0.49, 9.67, 9.03], [6.88, 0.44, 10.22], [0.21, 3.56, 1.01], [6.81, 2.43, 2.54], [8.02, 8.8, 4.69], [3.21, 4.49, 5.1], [7.6, 10.29, 7.43], [1.28, 1.47, 9.98], [7.77, 4.85, 2.16], [7.07, 2.23, 7.78], [1.53, 7.81, 2.22], [6.28, 4.99, 8.16]], "O": [[9.37, 2.01, 6.14], [8.38, 8.82, 10.42], [5.08, 0.38, 8.55], [4.04, 6.24, 3.54], [3.46, 7.18, 0.58], [4.29, 2.11, 6.72], [1.99, 1.92, 2.05], [10.16, 6.75, 6.9], [9.24, 1.75, 3.02], [7.76, 7.25, 7.28], [4.99, 9.27, 0.63], [5.61, 9.29, 3.71], [1.06, 10.1, 1.02], [10.53, 9.15, 5.78], [7.31, 7.6, 2.44], [3.19, 9.47, 9.77], [1.03, 5.42, 9.13], [1.15, 5.25, 2.82], [9.53, 6.73, 1.05], [10.24, 9.48, 3.2], [9.32, 6.77, 9.15], [3.4, 5.34, 8.03], [8.53, 3.91, 4.55]], "Si": [[4.15, 0.6, 7.14], [1.92, 3.39, 5.74], [7.22, 9.0, 3.2], [9.4, 3.62, 5.98], [7.21, 3.9, 3.49], [2.64, 1.16, 3.44], [5.1, 2.18, 2.27], [1.01, 6.75, 3.36], [5.79, 5.94, 9.45], [9.66, 8.63, 4.48], [7.48, 3.78, 8.46], [4.37, 4.56, 3.68], [2.2, 4.43, 8.73], [7.03, 4.87, 0.56], [2.09, 9.41, 8.56], [5.36, 0.19, 4.51], [8.88, 6.13, 7.68], [8.08, 10.3, 0.45], [1.05, 9.42, 2.46], [6.83, 0.7, 8.55], [1.53, 2.64, 0.53], [0.34, 0.08, 10.37], [7.76, 1.11, 3.18], [3.69, 6.99, 7.7], [4.17, 8.24, 10.26], [8.52, 7.21, 10.5], [3.32, 6.24, 5.09], [4.21, 3.61, 0.5]], "Y": [[6.35, 8.48, 6.26], [9.44, 8.92, 7.79], [3.85, 8.25, 2.43], [2.15, 9.33, 5.67], [5.12, 4.05, 6.57], [8.91, 2.55, 0.8], [0.99, 5.76, 0.58], [0.3, 3.16, 3.29]]}}, "density": {"method": "The volume that VASP's r²SCAN+rVV10 gave after the learned potential's quench.", "known_error": "It was 4% from the measured density (root mean square) in 45 oxide glasses and dense films.", "g_per_cm3": 3.43}, "thermal_conductivity": {"method": "Calculated by the harmonic theory of Allen and Feldman, in r²SCAN+rVV10 without spin, by our plane-wave PAW DFT code. That relaxed the cell's atoms again at its volume, to 0.003 eV/Å, and found its force constants by perturbation theory, at 500 eV and Γ. They were interpolated to 4×4×4 wavevectors, with the long-ranged forces of the Born charges. A mode's diffusivity sums its couplings to the others by the heat flux, and we gave that sum's delta function a Gaussian's standard deviation of 1.6 meV, which is four spacings of the lower half of the modes. The modes have Bose–Einstein statistics, and the structure is frozen at every temperature. Anharmonicity, the long free paths of sound waves, any electrons' heat and a film's interfaces are left out.", "known_error": "It usually reads low, and it failed its check on films. For about 55 bulk oxide glasses at room temperature, it gave a median 0.8 of the measured value, and 0.65 to 1.1 for eight in ten. About a quarter of those were measured as diffusivities, which we multiplied by our own heat capacities. For 19 oxide and nitride films the median was 0.8 too, but that range was 0.5 to 1.6, and it predicted the changes between one laboratory's films no better than assuming none. In–Zn and In–Ga–Zn oxides read 0.45 to 0.75, and no oxide of Hf or Zr could be checked. Other temperatures are nearly unchecked, and the cold values can be much lower still, as Si₃N₄'s was at 100 K.", "at_300_k_w_per_m_k": 0.992, "along_x_y_and_z_at_300_k_w_per_m_k": [0.848, 1.04, 1.09], "by_temperature_w_per_m_k": {"100 K": 0.408, "150 K": 0.621, "200 K": 0.782, "250 K": 0.902, "300 K": 0.992, "400 K": 1.11, "500 K": 1.19, "600 K": 1.23}}, "dielectric_response": {"method": "Perturbation theory in r²SCAN+rVV10 by our DFT code, on a shifted 2×2×2 mesh, with the ions' part from the harmonic modes at Γ. One soft mode can dominate that part in a cell.", "known_error": "These weren't themselves checked against measurements. In 356 oxide cells both constants were a median 2% above those of a method in VASP, whose static constant erred by about 25% against measured oxides. That one was 1.6 to 1.8 times too high for five of nine films with much La or Zr, and only 0.4 to 0.6 of the four highest measured constants, those of Nb₂O₅, SrTa₂O₆, LaLuO₃ and a bismuth borate.", "electronic_dielectric_constant": 3.7, "static_dielectric_constant": 9.76, "mean_born_charges_e": {"Al": 2.72, "N": -2.43, "O": -2.05, "Si": 3.2, "Y": 3.66}}, "run_times": ["r²SCAN+rVV10 relaxation, perturbation theory with a field and Allen–Feldman sums in our DFT code (99 atoms): 383 s on 16 vCPUs (AMD EPYC)."]}